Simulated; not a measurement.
{"molecule": "ReO3Me", "what": "The cross section and rate for the ionisation of methyltrioxorhenium by electrons, with its polarisability, in the gas", "formula": "CH3O3Re", "ligands": {"Me": "methyl"}, "about": "Each species is calculated as one molecule in vacuum, in its lowest form found. Molecules are chosen to fill series, and some have never been made.", "series": ["The ions of ReO3X, in the gas", "The ions of ReOₙMe, in the gas"], "method": {"structure": "The lowest form found of the neutral, a singlet, from starts that the learned potential OrbMol-v2 proposed. It was relaxed in ωB97X-D3(BJ), in PySCF.", "cross_section": "The binary-encounter-Bethe (BEB) model of Kim and Rudd (Phys. Rev. A 50, 3954), a formula with no fitted constant, on the binding and kinetic energies of Hartree–Fock orbitals from PySCF 2.15.1. Those are in def2-TZVP. The level with the largest share (99%) of the orbital that ωB97X-D3(BJ)'s ion lacks is moved to ωB97M-V's vertical ionisation energy, as is any that lies above that, and the others keep Hartree–Fock's energies, which are often too deep. The rates depend strongly on those levels, so they're rougher than the peak. It's the total over all the ions that a collision gives, but leaves out excitation followed by autoionisation. Orbitals of like energies are listed together. Atoms beyond Ne have that basis uncontracted, and SBKJC core potentials, after Huo and Kim (Chem. Phys. Lett. 319, 576). Ionisation from those cores is left out.", "on_G₀W₀'s_levels": "The same sum, on ωB97X-D3(BJ)'s orbitals in that basis, with their binding energies from PySCF's G₀W₀ (density-fitted, by analytic continuation), and with no level moved. Each estimates a band of the photoelectron spectrum, without spin–orbit coupling, though beyond about 20 eV a real band often breaks up into satellites. Levels that DFT puts deeper than 40 eV only keep DFT's energies, and are marked so. A level's make-up is Löwdin's, in the free atoms' orbitals.", "dipole_and_polarisability": "ωB97M-V without its VV10 term, in PySCF, with all electrons in x2c-TZVPPall and diffuse functions. The polarisability is the electronic part alone, from the dipole in small static fields."}, "checks_against_measurements": ["On 1 measured peak cross section of a transition metal's compound, BEB on Hartree–Fock's levels is off by 0.30 Å² (2.0%), but that is too few to judge. BEB on G₀W₀'s levels is off by 9.7%.", "The rates, and the cross sections away from the peak, aren't checked.", "On 23 measured first photoelectron bands of transition metals' compounds (mostly closed shells), G₀W₀ is off by a mean of 0.25 eV (2.6%) and at most 0.7 eV, which passes the limit of 5% that was set beforehand. Their deeper levels aren't checked.", "On 16 measured polarisabilities (of hydrides, halides, three metallocenes and OsO4), ωB97M-V is off by a mean of 0.31 Å³ (3.6%), which passes the limit of 6% that was set beforehand, as do its trends. It had no case like this one, so this counts as unchecked."], "doubts": ["Some of these results are doubtful; see the notes after them."], "vertical_ionisation_energy_eV": {"ωB97M-V": 11.94, "PBE0-D3(BJ)": 11.73, "r²SCAN-D4": 11.55, "B2GP-PLYP-D3(BJ)": 12.26, "CCSD(T)": 11.96}, "Hartree–Fock_orbitals_[binding_eV,kinetic_eV,electrons]": [[13.5, 47.0, 2], [13.9, 61.7, 6, "moved to the ionisation energy"], [14.8, 46.7, 2], [16.0, 47.4, 4], [17.3, 59.1, 2], [17.6, 35.4, 4], [18.3, 57.2, 4], [27.0, 34.4, 2], [35.0, 82.6, 4], [35.9, 78.5, 2], [63.6, 53.2, 6], [106.2, 39.9, 2], [307.0, 435.9, 2], [561.2, 794.7, 6]], "BEB_cross_section_Å²": {"12 eV": 0.00908, "15 eV": 0.62, "20 eV": 2.43, "30 eV": 5.81, "50 eV": 9.06, "70 eV": 10.1, "100 eV": 10.4, "200 eV": 8.93, "500 eV": 5.57, "1000 eV": 3.47}, "its_peak": {"eV": 93, "Å²": 10.4}, "BEB_rate_coefficient_for_Maxwellian_electrons_m³_per_s": {"kT = 2 eV": {"value": 8.8e-17, "with_the_methods'_highest_and_lowest_ionisation_energies": [7.6e-17, 1.1e-16]}, "kT = 3 eV": {"value": 1e-15, "with_the_methods'_highest_and_lowest_ionisation_energies": [9.2e-16, 1.1e-15]}, "kT = 5 eV": {"value": 8.6e-15, "with_the_methods'_highest_and_lowest_ionisation_energies": [8.2e-15, 9.3e-15]}, "kT = 10 eV": {"value": 5.6e-14, "with_the_methods'_highest_and_lowest_ionisation_energies": [5.4e-14, 5.8e-14]}}, "on_G₀W₀'s_levels": {"G₀W₀_levels_[binding_eV,kinetic_eV,electrons,make-up]": [[12.2, 65.0, 6, "97% O 2p"], [12.3, 49.5, 2, "60% O 2p, 32% C 2p"], [13.4, 50.9, 2, "54% O 2p, 24% C 2p"], [14.4, 46.9, 4, "38% O 2p, 25% C 2p"], [15.0, 56.8, 2, "53% O 2p, 34% Re 5d"], [15.8, 56.4, 4, "57% O 2p, 35% Re 5d"], [16.0, 37.4, 4, "33% C 2p, 24% Re 5d"], [23.6, 35.2, 2, "53% C 2s, 39% H 1s"], [29.2, 84.0, 4, "83% O 2s"], [29.9, 79.5, 2, "78% O 2s"], [56.6, 53.2, 6, "96% Re 5p", "DFT's"], [94.7, 40.4, 2, "96% Re 5s", "DFT's"], [280.7, 435.5, 2, "99% C 1s", "DFT's"], [524.4, 793.9, 6, "100% O 1s", "DFT's"]], "BEB_cross_section_Å²": {"15 eV": 0.746, "20 eV": 3.21, "30 eV": 6.95, "50 eV": 10.5, "70 eV": 11.6, "100 eV": 11.8, "200 eV": 9.99, "500 eV": 6.19, "1000 eV": 3.84}, "its_peak": {"eV": 89, "Å²": 11.8}, "BEB_rate_coefficient_for_Maxwellian_electrons_m³_per_s": {"kT = 2 eV": 1.1e-16, "kT = 3 eV": 1.3e-15, "kT = 5 eV": 1.1e-14, "kT = 10 eV": 6.7e-14}, "agreement": "Its first level, at 12.03 eV, is 1% above ωB97M-V's vertical ionisation energy without its spin–orbit shift. Its peak is 13% above that on Hartree–Fock's levels, and its rate at kT = 3 eV is 26% above theirs."}, "in_ωB97M-V": {"dipole_moment_D": 3.07, "mean_polarisability_Å³": 8.71}, "atoms_in_ωB97X-D3(BJ)_Å": "Re 0.000 0.000 0.000; O 1.056 -1.201 -0.552; O -1.065 0.548 -1.195; O -0.779 -0.413 1.444; C 1.201 1.629 0.465; H 1.914 1.336 1.238; H 1.734 1.947 -0.432; H 0.571 2.441 0.831", "notes_on_the_results": {"doubts": ["In the reference determinant of B2GP-PLYP-D3(BJ), ReO3Me⁺ at the neutral's structure is a mixture of spins (⟨S²⟩ is 0.96, against 0.75 for a pure doublet), which makes B2GP-PLYP-D3(BJ) less sure."]}, "run_times": ["ωB97X-D3(BJ) relaxations of a neutral species, with its vibrations, and its single points in four functionals and with spin–orbit coupling, and its ions at that structure, its Hartree–Fock orbitals and its dipole in small fields, in PySCF (8 atoms): 666 s on 8 vCPUs (AMD EPYC).", "ωB97X-D3(BJ) single points of a neutral and its cation, with the neutral's Hartree–Fock orbitals and G0W0 levels, in PySCF (8 atoms): 45 s on 4 vCPUs (AMD EPYC)."]}